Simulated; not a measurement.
{"formula": "BaIn", "space_group": "Cmcm", "property": "orbital make-up of the electronic states", "method": {"name": "r²SCAN, with Löwdin's projections of the states", "program": "our DFT code", "known_error": "In our tests on 61 crystals, our DFT code and VASP agreed within 0.05 eV on a centre and 1 point on a share nine times in ten, but another choice of orbitals often changes a share by 10 to 60% of itself, and typically moves a centre by 0.1 eV, or by 0.3 for an early metal's d and 0.7 for a metal's p."}, "notes": ["Our DFT code projects the states on free atoms' orbitals, made orthogonal by Löwdin's method, and our own script averages over energy, so counts and shares are approximate.", "A shell's centre is the mean energy of the middle 80% of its filled states, over all its element's atoms, and its marks are the means around their 10% and 90% points. Its count includes its share of the bonds, so a formally empty shell has one too.", "Energies are from the Fermi level, and states are counted down to −17 eV. A shell may have gaps between its marks, so its centre is a mean and needn't be a level. Weight in a distant band can pull a mark far out, and the centre too.", "Densities of states are of both spins, and are converged to about 5%, except beside narrow peaks and in dips. Those at the Fermi level are averaged over about 0.1 eV, so beside a steep edge they take in its tail.", "The rest of the states lies in shells that aren't named, such as most elements' outer s, or in no orbital, as between the atoms. Most metals' empty p shells aren't projected on, so their neighbours' counts and shares take in part of that weight.", "The empty d shell of Ba is projected on for the shares, and not for the counts.", "The d shell of Ba is wide enough to take in part of the neighbours' states, so its weight at the Fermi level can be too high.", "These states are calculated without spin–orbit coupling, which would split Ba 5p and In 5p."], "structure": {"cell": {"a": 8.243, "b": 12.696, "c": 5.579}, "sites": [["Ba", "4c", 0, 0.1264, 0.25], ["Ba", "4c", 0, 0.678, 0.25], ["In", "8g", 0.198, 0.4233, 0.25]], "relaxed_in": "r²SCAN", "starting_structure": "a calculated one from the Materials Project"}, "values": {"filled_shells": {"Ba 5p": {"electrons_per_atom": 5.9, "centre_eV": -14.38, "lower_mark_eV": -14.9, "upper_mark_eV": -14.0}, "In 5s": {"electrons_per_atom": 1.5, "centre_eV": -5.13, "lower_mark_eV": -6.6, "upper_mark_eV": -3.1}, "In 5p": {"electrons_per_atom": 2.7, "centre_eV": -1.49, "lower_mark_eV": -6.2, "upper_mark_eV": -0.5}}, "states_at_the_fermi_level_per_eV_per_atom": 0.27, "mean_states_per_eV_per_atom_in_ranges_from_the_fermi_level": {"−1.5 to 0 eV": 0.77, "−0.3 to 0 eV": 0.28, "0 to 0.3 eV": 0.36, "0 to 1.5 eV": 0.74}, "shares_at_the_fermi_level_percent": {"Ba 5d": 50, "In 5p": 37, "In 5s": 6, "the rest": 7}, "states_at_the_fermi_level_per_eV_per_atom_of_its_element": {"Ba 5d": 0.27, "In 5s": 0.034, "In 5p": 0.2}}, "ground_state": {"method": "r²SCAN", "program": "our DFT code", "energy_above_hull_meV_per_atom": 0, "magnetic_order": "none"}, "notes_on_the_results": {"notes": ["Within 1.5 eV of the Fermi level the density of states, per eV and atom and averaged over about 0.1 eV, is highest (1.33) at the upper end of that range. Within 1.5 eV of the Fermi level it is lowest (0.26) at +0.05 eV."]}, "run_times": {"this_property": ["Our DFT code, r²SCAN single point with density of states, 2 runs (8 atoms, 175 k-points, 1,200-point k-mesh for the density of states): 43 to 48 s each on 16 vCPUs (AMD EPYC).", "Of these, the runs added for the analysis of the shells used 11 vCPU-minutes.", "Of these, the runs added for the analysis of the Fermi level used 13 vCPU-minutes."]}}